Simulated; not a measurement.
{"kind": "the pinning of a ferroelectric domain wall by a point defect", "material": "HfO₂", "phase": "the polar orthorhombic phase (Pca2₁), with its long axis a, its polar and spacer layers of oxygen stacked along b, and its polar axis c. Its non-polar parent is taken as the cubic fluorite", "condition": "on its own relaxed lattice", "wall": "180° wall on (010), with the tetragonal pattern reversed and the polar layers in register, which is locally Pbca", "domains": "B is A under the operation (a,b,−c) about a cation's site of the cubic fluorite. The tetragonal pattern is the oxygen columns' alternating shift along a.", "route": "As the wall moves, each oxygen stays within its own tetrahedron of cations. A layer at the wall can shear into the monoclinic phase, which may be lower, and isn't counted as a form of this wall.", "defect": "Al in place of Hf paired with a vacancy of O, with a charge of +1", "site": "at (0, 0, 0) and (0.25, −0.25, −0.25) of the non-polar parent's cell. The oxygen's site has 3 cation neighbours in A and 3 in B", "method": "Plane-wave PAW DFT at 0 K, with no applied field and no zero-point energy, in our DFT code, whose builds are named with the runs below. The main method is r²SCAN+rVV10, on whose forces the structures were relaxed. The periodic cell has 168 sites and two walls, and is 35 Å long. Its vectors are held at the clean cell's, midway through a step. The defect repeats every 7.3 Å along the wall, one to 53 Å², and every energy is for that area. A uniform background balances its charge, with no correction. Its images make a charged sheet, whose field can attract a wall that is more polarisable than a domain. One wall was put at 4 places, 5.0 Å apart. At each, the defect began on its own site, wherever the switching had carried that, and its diffusion wasn't searched. Deep in a domain the defect lies 11.9 Å or more from either wall. Each time DFT relaxed it, the learned potential PET-MAD then relaxed 11 shaken copies, and DFT tried the lowest other forms that it found, and those from the wall's other places, if any. PET-MAD also relaxed up to 26 starts each time with one nearby oxygen moved by about 1 Å. DFT tried up to three low forms from those, and any like forms from the other places, short of a hop, which lowered none of the structures. Switching carries one part of the defect along, and a wall that leaves it behind wasn't calculated. A wall's stated distance leaves out any slide or lean of under a fifth of a step. At its lowest place, the host's moves and any empty site count from a clean cell whose wall lies only about there, which can shift them by 0.1 Å or more. A climbing elastic band joins each place to the next. It began on the clean wall's path, and on another too where PET-MAD found a lower one from other orders of the moving rows. The values in r²SCAN, PBEsol, LDA and HSE06 are single points on the main method's structures, stretched to each one's own lattice, which tend to agree better than separate relaxations would. Our DFT code's energies are on a shifted 2×2×1 k-mesh, at a cutoff of 540 eV (510 in HSE06). Its search for lower electronic states was on for each of those points, which were closed shells, without spin.", "numerical_checks": "For 55 cases in AlN, GaN and ZnO, a cell of 1.5 or 2 times the area, with longer columns, changed 54 bindings by 0.012 eV on average (7% of their mean size, and 0.15 eV at most, though some under 0.04 eV rose by half or more), and one by 0.22 eV, or 46% (GaN's N vacancy with a charge of +3, which took another form in the wider cell). But the barrier through the defect, less the clean wall's, fell in 46 of the 47 that have one, on average by about 100% of its mean size, and in nine enough to change its sign. For three defects in PbTiO₃, at 2.25 times the area, those two changes were 27% and 87%. For six at HfO₂'s Pbca wall, at twice the area, they were 7% and 104%, and for a charged vacancy the second changed sign. At another of HfO₂'s (010) walls three bindings fell by 8 to 38%, most for a charged vacancy that had held the wall partway through a step. So barriers, and such bindings, hold only for the cell that is named. Other walls of fluorites, and the niobates, hadn't been compared so. In 16 cases VASP's bindings on the same structures differed by 4% on average. Three times as many shaken copies changed none of 15 defects in AlN, HfO₂ and PbTiO₃ by over 1 meV, but shakes can miss a lower form altogether. Only fluorites can have had such starts, and the method says if they did. ", "series": ["The 180° wall on (010), with the tetragonal pattern reversed and the polar layers in register, which is locally Pbca, moving so that each oxygen stays within its own tetrahedron of cations, in HfO₂, on its own relaxed lattice, with a defect at (0, 0, 0) and (0.25, −0.25, −0.25) of the non-polar parent's cell, in a supercell of 168 sites, changing the defect", "The 180° wall on (010), with the tetragonal pattern reversed and the polar layers in register, which is locally Pbca, moving so that each oxygen stays within its own tetrahedron of cations, with Al in place of a cation paired with a vacancy of O, with a charge of +1, at (0, 0, 0) and (0.25, −0.25, −0.25) of the non-polar parent's cell, in a supercell of 168 sites, changing the crystal"], "lab_check": "No measured wall energy, barrier or binding energy was found for HfO₂ or ZrO₂, so these values are unchecked. Of the first twelve 180° walls calculated in Hf₀.₅Zr₀.₅O₂, the main method's lowest is the one that is locally Pbca, which is the one that has been imaged (PMC8814215). That is a weak test, since earlier calculations agree. A preprint's line scans find more La at two of HfO₂'s walls than in the domains (arXiv:2603.15041), and our mark, set beforehand, was that La paired with a vacancy binds by over 0.05 eV at more than half of the walls. It does so at four of the six that were calculated, one of them by only 0.07 eV, and the other two give no binding, since the vacancy hops. That too is weak, as it tests only a sign, and our rule for telling a hop was settled after those runs.", "frame": "The wall lies in the xy plane, with the domain A above it and B below, and a step moves it upwards, so that B grows. From the non-polar parent, A's cations are shifted against its anions towards +x, and B's towards −x, and at a 90° wall both towards +z as well. A row is a line of atoms along x.", "meanings": "The binding energy is how far the lowest of the wall's places lies below the defect deep in the domain that it prefers. It's about zero or negative for a defect that repels the wall. It's counted from the named site, and another may be far lower even in a domain. The highest climb is the largest rise from any place to a later one as the wall passes, where steps beyond those calculated are taken to have the clean barrier.", "binding_energy_eV": {"r²SCAN+rVV10": -0.02, "r²SCAN": -0.023, "PBEsol": -0.016, "LDA": -0.012, "HSE06": -0.024}, "energy_deep_in_B_less_that_deep_in_A_eV": {"r²SCAN+rVV10": -0.33, "r²SCAN": -0.343, "PBEsol": -0.272, "LDA": -0.265, "HSE06": -0.346}, "clean_wall's_barrier_eV": {"r²SCAN+rVV10": 2.124, "r²SCAN": 2.063, "PBEsol": 1.937, "LDA": 1.975, "HSE06": 1.934}, "barrier_of_the_step_through_the_defect_upwards_and_downwards_eV": {"r²SCAN+rVV10": [0.946, 1.164], "r²SCAN": [0.907, 1.134], "PBEsol": [0.918, 1.08], "LDA": [0.94, 1.09], "HSE06": [0.802, 1.023]}, "highest_climb_to_pass_the_defect_upwards_and_downwards_eV": {"r²SCAN+rVV10": [2.124, 2.453], "r²SCAN": [2.063, 2.406], "PBEsol": [1.937, 2.208], "LDA": [1.984, 2.249], "HSE06": [1.934, 2.28]}, "agreement": "The methods agree on the sign of the defect's binding energy to the wall, and span 50% of the largest value. The methods agree on the sign of the barrier of the step through the defect, as the mean of its two directions, less the clean wall's, and span 12% of the largest value. The methods agree on the sign of the highest climb to pass the defect, in the harder direction, less the clean wall's barrier, and span 21% of the largest value.", "as_the_wall_passes": {"states": ["defect deep in A", "wall 8.2 Å below the pair's middle", "top of band 1", "wall 3.1 Å below the pair's middle", "top of band 2", "wall 1.9 Å above the pair's middle", "top of band 3", "wall 6.9 Å above the pair's middle", "defect deep in B"], "energies_eV": {"r²SCAN+rVV10": [0.0, 0.004, 2.115, 0.052, 0.997, -0.167, 1.409, -0.31, -0.33], "r²SCAN": [0.0, 0.004, 2.037, 0.05, 0.957, -0.177, 1.365, -0.32, -0.343], "PBEsol": [0.0, 0.004, 1.92, 0.039, 0.957, -0.123, 1.346, -0.256, -0.272], "LDA": [0.0, 0.004, 1.984, 0.039, 0.979, -0.111, 1.376, -0.253, -0.265], "HSE06": [0.0, 0.005, 1.925, 0.053, 0.855, -0.168, 1.247, -0.322, -0.346]}}, "in_r²SCAN+rVV10": {"clean_wall_energy_mJ_per_m2": -39, "single_domain": {"lattice_Å": {"a": 5.231, "b": 5.018, "c": 5.043}, "change_of_polarisation_as_the_wall_passes_by_Berry_phases_µC_per_cm2": 108.0}, "deep_in_A": {"Al in place of Hf": {"distances_to_the_nearest_counter_ions_Å": [1.91, 1.92, 1.97, 2.03, 2.06, 2.06, 3.31, 3.34], "Bader_charge": 2.59}, "a vacancy of O": {"distances_of_the_nearest_counter_ions_from_the_empty_site_Å": [2.27, 2.33, 2.39, 3.16]}, "from_the_first_part_to_the_second_Å": [-2.03, 0.55, -1.13], "furthest_move_of_a_host_atom": "O, by 0.37 Å"}, "deep_in_B": {"Al in place of Hf": {"distances_to_the_nearest_counter_ions_Å": [1.83, 1.84, 1.88, 1.88, 2.33, 2.36, 3.01, 3.44], "Bader_charge": 2.59}, "a vacancy of O": {"distances_of_the_nearest_counter_ions_from_the_empty_site_Å": [2.24, 2.29, 2.32, 3.18]}, "from_the_first_part_to_the_second_Å": [-0.78, 1.97, -0.96], "furthest_move_of_a_host_atom": "O, by 0.58 Å"}, "at_the_lowest_of_the_wall's_places": {"Al in place of Hf": {"distances_to_the_nearest_counter_ions_Å": [1.83, 1.84, 1.88, 1.89, 2.3, 2.36, 3.02, 3.4], "Bader_charge": 2.59}, "a vacancy of O": {"distances_of_the_nearest_counter_ions_from_the_empty_site_Å": [2.24, 2.29, 2.33, 3.18]}, "from_the_first_part_to_the_second_Å": [-0.77, 1.98, -0.96], "furthest_move_of_a_host_atom": "O, by 0.58 Å"}}, "from_the_last_filled_level_to_the_first_empty_one_on_the_k-mesh_deep_in_A_deep_in_B_and_at_the_lowest_place_eV": {"about": "The charged sheet bends the bands across this cell, which can narrow these by 1 eV or more, and in a squat cell its images can widen them. So they're neither the crystal's gap nor a lone defect's level.", "r²SCAN+rVV10": [4.1, 4.08, 4.08], "HSE06": [5.19, 5.15, 5.15], "with_the_walls_and_no_defect": {"r²SCAN+rVV10": 5.1, "HSE06": 6.25}}, "structure_in_r²SCAN+rVV10": {"about": "The atoms within 3.9 Å of the first-named part of the defect at the lowest of the wall's places, in Å from it.", "atoms": ["Al 0.000 0.000 0.000", "O -0.816 -0.651 -1.506", "O 1.089 -1.166 0.923", "O -1.242 1.146 0.830", "O 1.380 0.798 -1.022", "O -1.394 -1.508 1.041", "O 1.220 1.408 1.451", "O 1.716 -1.871 -1.638", "Hf 2.405 -0.146 2.369", "O -0.733 -0.619 3.262", "Hf -0.115 -2.440 2.373", "Hf 2.393 2.426 0.046", "Hf -2.530 -0.157 2.297", "Hf -0.075 -2.400 -2.620", "Hf 2.422 -0.086 -2.604", "Hf 2.312 -2.717 0.091", "Hf -2.537 -0.109 -2.594", "O -3.394 0.807 -1.018", "Hf -0.033 2.811 2.340", "O -0.937 -3.426 -1.062", "Hf -2.731 2.514 0.091", "Hf -2.651 -2.805 0.046"]}, "run_times": ["r²SCAN+rVV10 relaxation of the unit cell in our DFT code, with starts or steps proposed by the learned potential PET-MAD, and its Berry phases (12 atoms): 73 s on 8 vCPUs (AMD EPYC).", "r²SCAN+rVV10 relaxations and elastic bands of a clean wall in our DFT code, with starts or steps proposed by the learned potential PET-MAD and a rough term for long-range fields (84 atoms): 2,185 s on 16 vCPUs (AMD EPYC).", "r²SCAN+rVV10 single points in our DFT code, with a search for lower electronic states, 3 runs (84 to 168 atoms): 265 to 1,611 s each on 16 vCPUs (AMD EPYC).", "r²SCAN+rVV10 relaxations and elastic bands of the clean wall in the defect's cell, in our DFT code, with starts or steps proposed by the learned potential PET-MAD (168 atoms): 2,914 s on 16 vCPUs (AMD EPYC).", "r²SCAN+rVV10 relaxations of the defect with the wall at one place, in our DFT code, with starts or steps proposed by the learned potential PET-MAD, 6 runs (167 atoms): 402 to 595 s each on 16 vCPUs (AMD EPYC, AMD EPYC 9755, Intel Xeon).", "r²SCAN+rVV10 relaxations in our DFT code, where the defect's forms at the wall's places differed, from each other's (167 atoms): 942 s on 16 vCPUs (Intel Xeon).", "a search by the learned potential PET-MAD for forms of the defect with one anion moved far, and r²SCAN+rVV10 relaxations in our DFT code of any low ones, 6 runs (167 atoms): 189 to 376 s each on 16 vCPUs (AMD EPYC, Intel Xeon).", "r²SCAN+rVV10 elastic bands of one step of the wall, in our DFT code, with starts or steps proposed by the learned potential PET-MAD, 3 runs (167 atoms): 2,575 to 6,056 s each on 16 vCPUs (AMD EPYC, AMD EPYC 9755, Intel Xeon).", "r²SCAN relaxation of the unit cell in our DFT code, with starts or steps proposed by the learned potential PET-MAD, and its Berry phases (12 atoms): 61 s on 8 vCPUs (AMD EPYC).", "r²SCAN single points in our DFT code, with a search for lower electronic states, 2 runs (167 to 168 atoms): 803 to 5,269 s each on 16 vCPUs (Intel Xeon).", "PBEsol relaxation of the unit cell in our DFT code, with starts or steps proposed by the learned potential PET-MAD, and its Berry phases (12 atoms): 63 s on 8 vCPUs (AMD EPYC).", "PBEsol single points in our DFT code, with a search for lower electronic states, 2 runs (167 to 168 atoms): 190 to 891 s each on 16 vCPUs (Intel Xeon).", "LDA relaxation of the unit cell in our DFT code, with starts or steps proposed by the learned potential PET-MAD, and its Berry phases (12 atoms): 55 s on 8 vCPUs (AMD EPYC).", "LDA single points in our DFT code, with a search for lower electronic states, 2 runs (167 to 168 atoms): 209 to 289 s each on 16 vCPUs (AMD EPYC).", "HSE06 relaxation of the unit cell in our DFT code, with starts or steps proposed by the learned potential PET-MAD (12 atoms): 63 s on 8 vCPUs (AMD EPYC).", "HSE06 single points in our DFT code, with a search for lower electronic states, 2 runs (167 to 168 atoms): 111 to 196 s each on one H100."]}